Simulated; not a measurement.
{"formula": "Ba2Ag4Ga3Al", "space_group": "P-4m2", "property": "plasma frequency and Fermi velocity", "method": {"name": "r²SCAN", "program": "The DFT code and BoltzTraP2 26.3.1", "known_error": "In our tests on 28 metals, its plasma frequencies missed the measured ones by 13% in the median and were mostly too high, most of all in the magnets Fe and FeSn, at 1.7 and 2.6 times the measured."}, "notes": ["BoltzTraP2 interpolated the bands from 594 irreducible k-points. The sums over the Fermi surface are at 300 K, without spin–orbit coupling. The plasma frequency is Drude's, unscreened. All electrons are taken to have one mean free path λ, which isn't calculated. Correlations that make electrons heavier are left out."], "structure": {"cell": {"a": 4.613, "c": 11.038}, "sites": [["Ba", "2g", 0, 0.5, 0.2491], ["Ag", "1a", 0, 0, 0], ["Ag", "1b", 0.5, 0.5, 0], ["Ag", "2g", 0, 0.5, 0.6264], ["Ga", "1c", 0.5, 0.5, 0.5], ["Ga", "2g", 0, 0.5, 0.8793], ["Al", "1d", 0, 0, 0.5]], "relaxed_in": "r²SCAN", "starting_structure": "a calculated one from the Alexandria database"}, "values": {"plasma_frequency_eV": 4.21, "rms_fermi_velocity_1e5_m_per_s": 5.14, "resistivity_times_mean_free_path_1e-16_ohm_m2": 15.4, "lowest_plasma_frequency_eV": 2.63, "highest_plasma_frequency_eV": 4.81, "resistivity_times_mean_free_path_along_best_axis_1e-16_ohm_m2": 11.7, "resistivity_times_mean_free_path_along_worst_axis_1e-16_ohm_m2": 43.1}, "ground_state": {"method": "r²SCAN", "program": "dft", "energy_above_hull_meV_per_atom": 76, "magnetic_order": "none"}, "notes_on_the_results": {"notes": ["The plasma frequency is 4.81 eV in the ab plane and 2.63 along c, with a root mean square of 4.21. On their own k-mesh, these sums have 0.60 states per eV and atom at the Fermi level.", "The resistivity times λ is 11.7 × 10⁻¹⁶ Ω m² in the ab plane and 43.1 along c, with a harmonic mean of 15.4."]}, "run_times": {"this_property": ["r²SCAN single point with band energies (10 atoms, 196 k-points, bands at 40 k-points): 33 s on 4 vCPUs (AMD EPYC).", "r²SCAN single point with band energies, 6 runs (10 atoms, 196 k-points): from 17 s (bands at 228 k-points) to 44 s (bands at 320 k-points) on 16 vCPUs (AMD EPYC), summing to 3.1 min.", "BoltzTraP2, band interpolation and Boltzmann transport, 4 runs (10 atoms): from 4 s (7 bands, 40 irreducible k-points) to 6 s (8 bands, 594 irreducible k-points) on 4 vCPUs (Intel Xeon), summing to 20 s.", "Together these used 53 vCPU-minutes."]}}